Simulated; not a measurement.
{"formula": "CsSrFeF6", "space_group": "Imma", "property": "magnetic ground state among collinear orders", "method": {"name": "r²SCAN+U (U = 2.5 eV on Fe)", "program": "dft", "known_error": "On oxides and halides with a U in our tests, it told rightly whether a magnet has a net moment or is an antiferromagnet in 158 of 184, missed measured ordered moments by 0.3 μB on average, and gave an order to 10 of 11 that really have none. Its competing phases and elements may have used any of our builds. Put on one zero, their energies agreed within 0.13 meV per atom in nine of ten, but about one magnetic run in fifty ended in another state."}, "notes": ["The moments are spins alone, and a site's is that within a sphere whose radius is about 0.4 of its atom's shortest bond.", "A label such as F3 counts that element's sites, in the structure's order.", "In our tests on five chlorides and bromides, the gap in r²SCAN with a U was up to 1.5 eV too narrow. We have tested no fluoride, whose gap may be several eV too narrow."], "caution": "Some of these results are doubtful; see the notes after them.", "structure": {"cell": {"a": 7.631, "b": 8.113, "c": 10.364}, "sites": [["Cs", "4e", 0, 0.25, 0.5992], ["Sr", "4a", 0, 0, 0], ["Fe", "4c", 0.25, 0.25, 0.25], ["F", "4e", 0, 0.25, 0.1993], ["F", "4e", 0, 0.25, 0.8857], ["F", "16j", 0.2256, 0.0828, 0.3796]], "relaxed_in": "r²SCAN+U (U = 2.5 eV on Fe)", "starting_structure": "a calculated one from the Alexandria database"}, "values": {"magnetic_order": "antiferromagnetic", "kind_of_order_is_decided_in_this_method": true, "net_moment_μB_per_formula_unit": 0.0, "site_moments_μB": {"Fe": [4.06, -4.06], "F3": [0.1, -0.1]}, "list_of_orders": [{"order": "the ground state's order (spins opposed in all of the Fe–Fe pairs at 3.81 Å and all at 6.58 Å)", "energy_meV_per_magnetic_atom": -34}, {"order": "spins opposed in all of the Fe–Fe pairs at 3.81 Å and half at 6.58 Å", "energy_meV_per_magnetic_atom": -33}, {"order": "spins opposed in all of the Fe–Fe pairs at 3.81 Å and none at 6.58 Å", "energy_meV_per_magnetic_atom": -33}, {"order": "spins opposed in half of the Fe–Fe pairs at 3.81 Å and half at 6.58 Å", "energy_meV_per_magnetic_atom": -17.1}, {"order": "parallel spins", "energy_meV_per_magnetic_atom": 0}]}, "ground_state": {"method": "r²SCAN+U", "program": "dft", "energy_above_hull_meV_per_atom": 29}, "notes_on_the_results": {"notes": ["By their coarse meshes of k-points, the list's energies can be several meV off.", "Spins are opposed in all of the Fe–Fe pairs at 3.82 Å. The spins form alternating (101) layers, 3.1 Å apart. The pairs that F bridges at over 140° are Fe–F–Fe at 3.82 Å (149°), all opposed.", "This is the lowest state found from eight collinear starts. The list's distances and energies, per Fe, are from rougher runs with fewer k-points, on the structure relaxed from parallel spins. With the two compared states relaxed and with the full k-points, this state lies 36 meV per Fe below parallel spins. The list leaves out further states, from −1.1 up."]}}